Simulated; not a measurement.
{"formula": "SrPtAuBi2", "space_group": "P2_1/m", "property": "Bader charges", "method": {"name": "r²SCAN+rVV10, with Bader's analysis of the density", "program": "our DFT code", "known_error": "In our tests on over 100 crystals, our DFT code's and VASP's mean charges of an element differed by 0.01 e in the median, and by about 0.3 e at most, in perchlorates, where our DFT code's match a calculation with all the electrons."}, "notes": ["Sites are numbered by element in the order of the structure's list, and are given only where an element's atoms differ by 0.05 e or more.", "A Bader charge is not an oxidation state: in a salt it's usually smaller, and in an alloy it also counts how the atoms share the space.", "Our own script averages the atoms' charges, and gives any maximum of the density on a bond between two like atoms of a non-metal or metalloid to those atoms.", "Electrons between the atoms, as in an electride, count as an atom's unless the density has a maximum there.", "The values leave out spin–orbit coupling."], "structure": {"cell": {"a": 4.983, "b": 4.782, "c": 11.008, "beta": 92.09}, "sites": [["Sr", "2e", 0.2112, 0.25, 0.2483], ["Pt", "2e", 0.2524, 0.25, 0.6227], ["Au", "2e", 0.8287, 0.25, 0.9993], ["Bi", "2e", 0.3209, 0.25, 0.8663], ["Bi", "2e", 0.7466, 0.25, 0.5044]], "relaxed_in": "r²SCAN+rVV10", "starting_structure": "a calculated one from the Open Quantum Materials Database"}, "values": {"mean_charges_e": {"Sr": 1.46, "Pt": -1.17, "Au": -0.68, "Bi": 0.2}, "charges_of_unlike_sites_e": {"Bi1": 0.12, "Bi2": 0.28}, "mean_basin_volumes_Å3": {"Sr": 20.7, "Pt": 28.5, "Au": 26.4, "Bi": 27.7}}, "ground_state": {"method": "r²SCAN+rVV10", "program": "our DFT code", "energy_above_hull_meV_per_atom": 47, "magnetic_order": "none"}, "run_times": {"this_property": ["Our DFT code, r²SCAN+rVV10 single point with Bader charges (10 atoms, 360 k-points): 20 s on 16 vCPUs (AMD EPYC)."]}}